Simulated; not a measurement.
{"formula": "AcMoN3", "space_group": "C2/c", "property": "orbital make-up of the electronic states", "method": {"name": "r²SCAN, with Löwdin's projections of the states", "program": "our DFT code", "known_error": "In our tests on 61 crystals, our DFT code and VASP agreed within 0.05 eV on a centre and 1 point on a share nine times in ten, but another choice of orbitals often changes a share by 10 to 60% of itself, and typically moves a centre by 0.1 eV, or by 0.3 for an early metal's d and 0.7 for a metal's p."}, "notes": ["Our DFT code projects the states on free atoms' orbitals, made orthogonal by Löwdin's method, and our own script averages over energy, so counts and shares are approximate.", "A shell's centre is the mean energy of the middle 80% of its filled states, over all its element's atoms, and its marks are the means around their 10% and 90% points. Its count includes its share of the bonds, so a formally empty shell has one too.", "What a shell has below the lowest energy that is counted, as in the 2s bands of N, O and F, is left out, so its count can be short.", "Energies are from the valence-band top, and states are counted down to −12 eV. A shell may have gaps between its marks, so its centre is a mean and needn't be a level. Weight in a distant band can pull a mark far out, and the centre too.", "The shares of the highest filled and the lowest empty state are means over any states that are degenerate with them. Those within 0.3 eV can differ, since a flatter band nearby can outweigh that state.", "The rest of the states lies in shells that aren't named, such as most elements' outer s, or in no orbital, as between the atoms. Most metals' empty p shells aren't projected on, so their neighbours' counts and shares take in part of that weight.", "The d shell of Ac is wide enough to take in part of the neighbours' states, so its weight in the filled states can be too high.", "The f shell of Ac is empty in the free atom, so its count is mixed in from other states, and its weight in the filled states depends much on the projection.", "r²SCAN puts the empty f levels of Ac too low, so their share of the lowest empty states can be too high.", "The values leave out spin–orbit coupling.", "The remaining notes are on the crystal's structure and ground state.", "The gap in r²SCAN is typically 20 to 30% too narrow, by our tests."], "structure": {"cell": {"a": 10.818, "b": 10.572, "c": 6.334, "beta": 106.02}, "sites": [["Ac", "4e", 0, 0.0951, 0.25], ["Ac", "4e", 0, 0.6778, 0.25], ["Mo", "8f", 0.2103, 0.4116, 0.2608], ["N", "8f", 0.1168, 0.1125, 0.6579], ["N", "8f", 0.1331, 0.2693, 0.1519], ["N", "8f", 0.1567, 0.4757, 0.5139]], "relaxed_in": "r²SCAN", "starting_structure": "a calculated one from the Alexandria database"}, "values": {"filled_shells": {"Ac 6d": {"electrons_per_atom": 1.3, "centre_eV": -2.26, "lower_mark_eV": -5.1, "upper_mark_eV": -0.6}, "Ac 5f": {"electrons_per_atom": 0.5, "centre_eV": -1.71, "lower_mark_eV": -7.1, "upper_mark_eV": -0.3}, "Mo 4d": {"electrons_per_atom": 4.0, "centre_eV": -3.35, "lower_mark_eV": -5.5, "upper_mark_eV": -1.9}, "N 2p": {"electrons_per_atom": 3.9, "centre_eV": -1.97, "lower_mark_eV": -4.0, "upper_mark_eV": -0.3}}, "shares_within_0.3_eV_of_the_valence_band_top_percent": {"N 2p": 86, "Ac 6d": 4, "Ac 5f": 4, "Mo 4d": 2, "the rest": 5}, "shares_within_0.3_eV_of_the_conduction_band_bottom_percent": {"Mo 4d": 52, "N 2p": 27, "Ac 6d": 10, "Ac 5f": 5, "the rest": 6}, "shares_of_the_highest_filled_state_percent": {"N 2p": 87, "Ac 5f": 4, "Mo 4d": 2, "Ac 6d": 2, "the rest": 5}, "shares_of_the_lowest_empty_state_percent": {"Mo 4d": 50, "N 2p": 26, "Ac 6d": 11, "Ac 5f": 5, "the rest": 8}}, "ground_state": {"method": "r²SCAN", "program": "our DFT code", "energy_above_hull_meV_per_atom": 17, "magnetic_order": "none"}, "run_times": {"this_property": ["Our DFT code, r²SCAN single point with density of states (20 atoms, 4×4×4 k-mesh, 576-point k-mesh for the density of states): 2.1 min on 16 vCPUs (Intel Xeon)."]}}